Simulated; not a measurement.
{"formula": "K2Al(SO4)F3", "space_group": "Pbcn", "property": "lattice thermal conductivity", "of": {"temperature_K": 600}, "method": {"name": "the phonons' Boltzmann equation with three-phonon, four-phonon and isotope scattering, and wave-like tunnelling between branches, on forces from r²SCAN", "program": "The DFT code, phono3py 4.13 and FourPhonon 1.3, with our own scripts for the force constants", "known_error": "In our tests near 300 K, some in PBEsol, crystals that were too anharmonic for this method or had imaginary modes came out at 0.3 to 4 times the measured value."}, "notes": ["An element's sites are numbered in the order in which the structure lists them.", "Wavevectors q are in the reciprocal axes of the conventional cell.", "The remaining notes are on the crystal's structure and ground state.", "The gap in r²SCAN is typically 20 to 30% too narrow, by our tests."], "caution": "Some of these results are doubtful; see the notes after them.", "values": {"conductivity_W_per_m_K": null}, "structure": {"cell": {"a": 10.84, "b": 8.343, "c": 6.842}, "sites": [["K", "8d", 0.1971, 0.3214, 0.1989], ["Al", "4a", 0, 0, 0], ["S", "4c", 0, 0.69, 0.25], ["O", "8d", 0.0538, 0.2033, 0.5938], ["O", "8d", 0.1004, 0.405, 0.8309], ["F", "4c", 0, 0.0852, 0.25], ["F", "8d", 0.1565, 0.0543, 0.9764]], "relaxed_in": "r²SCAN", "starting_structure": "a measured one from the Crystallography Open Database"}, "ground_state": {"method": "r²SCAN", "program": "dft", "energy_above_hull_meV_per_atom": 0, "magnetic_order": "none"}, "notes_on_the_results": {"notes": ["The conductivity isn't settled, since at 600 K the calculated widths of its phonons are on average 12.2% of their frequencies, and we trust this perturbation theory only up to 8%. Without four-phonon scattering, whose calculated rates are unsure once they are so high, the mean width would be 6.1%. The fitted force constants give no imaginary phonon.", "The solution itself came to 0.89 W/(m K), as a mean over directions. That and the figures below may be far off, and count as no values. In our tests, crystals that were too anharmonic mostly came out at 0.4 to 0.9 times their measured conductivities, but CuI at 4 times. The force constants were fitted to the forces in 36 randomly displaced supercells, with Born charges found by perturbation theory with r²SCAN.", "By direction, the solution came to 0.62 W/(m K) along a, 0.68 along b and 1.36 along c.", "The heat capacity is 2.64 MJ/(m³ K). In displacements as large as classical thermal motion's, the cubic forces are 21% of the harmonic ones. The strongest bonds set that figure, which says little of a loosely held atom. Over all the modes, most of which carry little heat, the phonons' widths are on average 12.2% of their frequencies, and would be 6.1% without four-phonon scattering. Four-phonon collisions make 27% of the scattering of those that carry the heat.", "Half of the heat is carried by phonons below 175 cm⁻¹, and nine tenths below 508, in a spectrum that reaches 1277 and whose widest gap runs from 733 to 992. Half is carried by free paths of over 1.3 nm, in modes that hold 1.9% of the heat capacity. Half is carried by phonons that are faster than 2.4 km/s, and half by those that live longer than 0.41 ps. These medians follow whichever modes still carry the heat, so more scattering can raise them. Those figures are of the mean over directions. In the worst one, half of the heat is carried by modes that hold 0.18% of the heat capacity, and the carriers' velocities have a median component that way of 2.0 km/s, and their lifetimes a median of 1.5 ps. In the best, those are 2.0%, 2.4 km/s and 0.35 ps.", "By frequency, in steps of 100 cm⁻¹ from zero, the shares of the heat are 45, 6, 5, 17, 15 and 8%, with 4% above 600. By branch, counted from the lowest at each wavevector, the first 6 carry 14, 14, 10, 2, 1 and 0%, and the other 126 together 59%.", "These are the 8 modes with the largest shares of the heat on this mesh of 105 wavevectors, each with its number of equivalent wavevectors, its frequency, speed and lifetime, and their joint share: branch 3 at q = (0, 0, 1/7), ×2, 40 cm⁻¹, 5.0 km/s, 3.0 ps, 3.7%; branch 2 at q = (1/3, 0, 1/7), ×4, 39 cm⁻¹, 2.8 km/s, 2.5 ps, 2.5%; branch 3 at q = (0, 1/5, 0), ×2, 36 cm⁻¹, 4.3 km/s, 2.0 ps, 2.3%; branch 1 at q = (0, 0, 1/7), ×2, 17 cm⁻¹, 2.5 km/s, 7.4 ps, 2.2%; branch 2 at q = (1/3, 1/5, 1/7), ×8, 44 cm⁻¹, 2.7 km/s, 1.4 ps, 2.1%; branch 2 at q = (0, 1/5, 1/7), ×4, 34 cm⁻¹, 2.9 km/s, 2.4 ps, 2.1%; branch 1 at q = (1/3, 1/5, 1/7), ×8, 34 cm⁻¹, 2.1 km/s, 2.0 ps, 2.0%; branch 1 at q = (1/3, 1/5, 0), ×4, 30 cm⁻¹, 2.3 km/s, 2.4 ps, 1.7%. The modes nearest Γ also stand for the longer waves that the mesh misses, so their shares, and those of the lowest frequencies, depend on the mesh. The four-phonon rates are sampled at random, so the lifetime and share of a mode that is scattered mostly that way can be far off.", "It would be 20% higher without four-phonon scattering, 1% higher with one isotope of each element, and 1% lower by relaxation times, which treat every collision as resisting the flow. Tunnelling between modes gives 59% of it, or 0.53 W/(m K), which is left out of the shares of the heat above. Our own correction for the longest sound waves, which phono3py's mesh samples poorly, gives 4% of the conductivity. In grains of 100 nm, whose walls scatter every phonon, it is 0.87 W/(m K), or 98% as much. That includes 0.53 W/(m K) of tunnelling, which was calculated again with the walls' scattering added to the modes' widths. Of the heat in those grains, tunnelling aside, half is carried below 201 cm⁻¹ and nine tenths below 508, and the lowest three branches carry 36%. With tunnelling, the conductivity within such a grain is 0.61 W/(m K) along a, 0.67 along b and 1.34 along c. Tunnelling isn't calculated again for the mean values without four-phonon scattering and with one isotope of each element, but is held at 0.53 W/(m K).", "By the fitted force constants, the lowest optical mode at Γ is 55 cm⁻¹, with 49% of its kinetic energy on K, 30% on O (22% on O2) and 13% on S; and the lowest mode of the waves that double the cell, at q = (1/2, 0, 0), is 37 cm⁻¹, moving the atoms mostly along c, with 33% of its kinetic energy on K, 25% on O (13% on O1 and 12% on O2), 20% on F (13% on F2), 12% on S and 10% on Al. Under 40 cm⁻¹ the fit can be off by tens of cm⁻¹, and can hide a weak instability. A mode can be low because its atoms are heavy, so these shares needn't show which atom is held most loosely.", "At 600 K its phonons are strongly damped. Heat then also shifts their frequencies, which is left out, and can change the value by a third or more.", "A separate calculation of its harmonic spectrum, by frozen waves, found no imaginary mode at its own wavevectors."]}, "run_times": {"this_property": ["Drawing of randomly displaced supercells: 3 s on 4 vCPUs (AMD EPYC).", "r²SCAN single point, 40 runs: from 10 s (132 atoms, 2 k-points) to 59 s (220 atoms, 4 k-points) on 16 vCPUs, summing to 17 min.", "r²SCAN DFPT permittivity and Born charges with their ground state (44 atoms, 24 k-points, further k-points of its own for the field's response): 28 s on 16 vCPUs (AMD EPYC).", "phono3py and FourPhonon, phonon Boltzmann transport with three-phonon scattering and randomly sampled four-phonon processes, after a fit of force constants to given forces (44 atoms, 105 three-phonon q-points): 10 min on 16 vCPUs (AMD EPYC).", "Together these used 7.4 vCPU-hours."]}}